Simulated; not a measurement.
{"formula": "BaFeRuO6", "space_group": "P312", "property": "orbital make-up of the electronic states", "method": {"name": "r²SCAN+U (U = 2.5 eV on Fe), with Löwdin's projections of the states", "program": "our DFT code", "known_error": "In our tests on eleven compounds of Cr to Ni, VASP's U, which acts on other orbitals than our DFT code's, gave the d states 1 to 9 points more of the valence edge, in one made the lowest empty state another band's, and moved the d states' centre up by up to 0.4 eV and the anion's p down by up to 0.6 in the five where those were compared, while another choice of orbitals often changes a share by 10 to 60% of itself."}, "notes": ["Our DFT code projects the states on free atoms' orbitals, made orthogonal by Löwdin's method, and our own script averages over energy, so counts and shares are approximate.", "A shell's centre is the mean energy of the middle 80% of its filled states, over all its element's atoms, and its marks are the means around their 10% and 90% points. Its count includes its share of the bonds, so a formally empty shell has one too.", "What a shell has below the lowest energy that is counted, as in the 2s bands of N, O and F, is left out, so its count can be short.", "Energies are from the Fermi level, and states are counted down to −12 eV, or −17 for Ba 5p. A shell may have gaps between its marks, so its centre is a mean and needn't be a level. Weight in a distant band can pull a mark far out, and the centre too.", "The U lowers the filled states of the shell that it acts on and raises the empty ones, so these figures depend on its size.", "Densities of states are of both spins, and are converged to about 5%, except beside narrow peaks and in dips. Those at the Fermi level are averaged over about 0.1 eV, so beside a steep edge they take in its tail.", "The rest of the states lies in shells that aren't named, such as most elements' outer s, or in no orbital, as between the atoms. Most metals' empty p shells aren't projected on, so their neighbours' counts and shares take in part of that weight.", "The empty d shell of Ba is projected on for the shares, and not for the counts.", "The d shell of Ba is wide enough to take in part of the neighbours' states, so its weight at the Fermi level can be too high.", "These states are calculated without spin–orbit coupling, which would split Ba 5p.", "The remaining notes are on the crystal's structure and ground state.", "r²SCAN+U can choose the wrong magnetic order, or give one to a crystal that really has none."], "caution": "The crystal's structure or ground state is in some doubt; see the notes after the results.", "values": {"filled_shells": {"Ba 5p": {"electrons_per_atom": 5.9, "centre_eV": -11.16, "lower_mark_eV": -11.2, "upper_mark_eV": -10.5}, "Fe 3d": {"electrons_per_atom": 5.6, "centre_eV": -5.7, "lower_mark_eV": -7.1, "upper_mark_eV": -1.8}, "Ru 4d": {"electrons_per_atom": 5.3, "centre_eV": -5.53, "lower_mark_eV": -6.8, "upper_mark_eV": -1.6}, "O 2p": {"electrons_per_atom": 4.9, "centre_eV": -3.06, "lower_mark_eV": -6.3, "upper_mark_eV": -1.1}}, "states_at_the_fermi_level_per_eV_per_atom": 0.15, "mean_states_per_eV_per_atom_in_ranges_from_the_fermi_level": {"−1.5 to 0 eV": 0.39, "−0.3 to 0 eV": 0.61, "0 to 0.3 eV": 0.17, "0 to 1.5 eV": 0.37}, "shares_at_the_fermi_level_percent": {"O 2p": 68, "Fe 3d": 15, "Ru 4d": 13, "Ba 5d": 1, "the rest": 3}, "states_at_the_fermi_level_per_eV_per_atom_of_its_element": {"Ba 5d": 0.013, "Fe 3d": 0.2, "Ru 4d": 0.19, "O 2p": 0.16}}, "structure": {"cell": {"a": 5.241, "c": 5.524}, "sites": [["Ba", "1a", 0, 0, 0], ["Fe", "1d", "1/3", "2/3", 0.5], ["Ru", "1f", "2/3", "1/3", 0.5], ["O", "6l", 0.4208, 0.0145, 0.7011]], "relaxed_in": "r²SCAN+U (U = 2.5 eV on Fe)", "starting_structure": "a calculated one from the Alexandria database"}, "ground_state": {"method": "r²SCAN+U", "program": "our DFT code", "energy_above_hull_meV_per_atom": 96, "magnetic_order": "antiferromagnetic", "kind_of_order_is_decided_in_this_method": false}, "notes_on_the_results": {"notes": ["Within 1.5 eV of the Fermi level the density of states, per eV and atom and averaged over about 0.1 eV, is highest (1.26) at the lower end of that range. Within 1.5 eV of the Fermi level it is lowest (0.000) at the upper end of that range.", "The remaining notes are on the crystal's structure and ground state.", "Another structure of this formula, one from Alexandria in space group P312 too, with much the same sites but 3% smaller in volume, lies 23 meV per atom below the crystal.", "The magnetic order is undecided, since the lowest states are too close to rank with confidence.", "The Ru ions lie on a symmetry axis and, by a rough count from the net moment, may have their d level partly filled, and no run started from a Jahn–Teller distortion that alternates from ion to ion. So r²SCAN+U could have missed a gap that needs such a distortion, or an order of the orbitals or charges.", "The electrons with a U may settle in several states, and this is the lowest that a search found in this cell.", "The crystal comes out as a metal with its U, which suits insulators: a U favours moments, and an order of charges or orbitals that would open a gap can be missed.", "The ground state leaves out spin–orbit coupling, which is strong on Ru, and can change or remove the moments, and with them the order and any gap."]}, "run_times": {"this_property": ["Our DFT code, r²SCAN+U single point with density of states, 2 runs (18 atoms, 256 k-points, 1,350-point k-mesh for the density of states, spin-polarised): 1.7 to 2.0 min each on 16 vCPUs (AMD EPYC).", "Of these, the runs added for the analysis of the shells (methods run: r²SCAN+U) used 33 vCPU-minutes.", "Of these, the runs added for the analysis of the Fermi level (methods run: r²SCAN+U) used 27 vCPU-minutes.", "A calculation may also rest on runs that weren't added for it."]}}